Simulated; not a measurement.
{"formula": "SiTe2", "space_group": "P-3m1", "property": "electric field gradients and quadrupole couplings", "method": {"name": "r²SCAN+rVV10", "program": "dft", "known_error": "In our tests on 74 crystals, 83 quadrupole couplings of various elements lay typically 10% from the measured ones, and within 25% four times in five, though small ones can be far off."}, "notes": ["The gradients are for atoms at rest. Vzz is the tensor's principal value of largest size.", "Spin–orbit coupling is left out, which can move the gradients at and beside Te. In our tests it moved some heavy elements' by next to nothing, and Bi's in Bi₂Se₃ by over half.", "The remaining notes are on the crystal's structure and ground state.", "A real form can lie above another if it is made at high pressure or temperature. DFT can also misrank two forms, as r²SCAN puts rutile above anatase, and hcp Co above bcc."], "caution": "Some of these results are doubtful; see the notes after them.", "structure": {"cell": {"a": 3.788, "c": 6.74}, "sites": [["Si", "1a", 0, 0, 0], ["Te", "2d", "1/3", "2/3", 0.2386]], "relaxed_in": "r²SCAN+rVV10", "starting_structure": "a calculated one from the Materials Project"}, "values": {"sites": {"Si": {"Vzz_1e21_V_per_m2": 0.26, "asymmetry": 0.0, "Vzz_axis": "along c"}, "Te": {"Vzz_1e21_V_per_m2": -11.8, "asymmetry": 0.0}}}, "ground_state": {"method": "r²SCAN+rVV10", "program": "dft", "energy_above_hull_meV_per_atom": 122, "magnetic_order": "none"}, "notes_on_the_results": {"notes": ["By Löwdin's projections, Si's p orbital along the axis of Vzz holds 0.84 electrons, and the two across it 0.86 each on average. These counts move charge from anions to cations, so they compare only between sites with like neighbours, and to about 0.03 electron. So small an imbalance says little about the gradient.", "At Te, a coarser mesh of k-points may change the gradient by up to a quarter, or by 0.04 × 10²¹ V/m² where it is small.", "The remaining notes are on the crystal's structure and ground state.", "The crystal lies 122 meV per atom above another structure of this formula, one built by analogy with a form of SiS₂, in space group P2_1/c, whose strongest bonds, judged by their lengths, form a three-dimensional network."]}, "run_times": {"this_property": ["r²SCAN+rVV10 single point with electric field gradients, 2 runs (3 atoms): 6 s (5,808 k-points) and 11 s (14,739 k-points) on 16 vCPUs (Intel Xeon).", "r²SCAN+rVV10 single point (3 atoms, 3,000 k-points): 16 s on 4 vCPUs (Intel Xeon).", "Together these used 5.6 vCPU-minutes."]}}